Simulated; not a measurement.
{"fragment": "EtCp", "formula": "C7H9", "abbreviations": {"EtCp": "ethylcyclopentadienyl, C7H9"}, "face": "Ru(0001)", "about": "Part of a network of reactions for the thermal atomic layer deposition of Ru on itself. The slab was cut from the crystal at rev-vdW-DF2's lattice (a = 2.711, c = 4.276 Å), and is 6.4 Å thick, with its lowest 50% of atoms held. In rev-vdW-DF2's tests of this slab with Cl, CO and an adatom, a finer k-mesh than the energies' moved an energy of adsorption by up to 0.01 eV (0.5%), a wider cell (where the site was the same) by 0.01 eV (0.6%), and more held layers by 0.07 eV (3.3%), where the percentages are of those energies' mean size.", "method": "Plane-wave PAW DFT. rev-vdW-DF2 made the structures and vibrations, from starts that learned potentials proposed, and r²SCAN+rVV10, optB88-vdW and RPBE are single points on those structures. optB88-vdW is close kin to rev-vdW-DF2, so their agreement shows little, and RPBE has no dispersion, so it binds large fragments too weakly. A star marks what is adsorbed. Each fragment is alone in its cell on a clean face, where a film that grows is crowded and rough. Energies are electronic, with no zero-point energy unless they say so. The slab is Ru64, with its lowest 32 atoms held, in a cell of 1.02 nm² by 25 Å, with a dipole correction. Its k-mesh is 2×2 shifted for structures and 3×3 shifted for energies, which are extrapolated from a Gaussian smearing of 0.2 eV. Each energy had a search for lower electronic states. rev-vdW-DF2's also tested for a magnet, and the other methods have spin only where it found one. Free molecules and solids were relaxed in rev-vdW-DF2 too, in cells and meshes of their own, and each method has one cutoff for them and the slab. Atoms count as bonded within 1.22 times the sum of their covalent radii plus 0.1 Å, and hollows of different stacking aren't told apart. Wavenumbers are with the slab held still, so by the reduced mass the stretch of a bond to one of its atoms is too low, by up to about half where that atom is much the lighter.", "search": "The learned potential PET-MAD relaxed 64 starts, which were made by docking it at random sites. It then tried 32 changes to the lowest. Another learned potential relaxed 96 more starts. DFT relaxed 5 of the proposed structures.", "known_errors": ["Against 9 binding energies of H, O and small molecules on Ru, Rh and Ir, derived from measurements, the mean absolute error was 0.33 eV (29% of the mean size) in rev-vdW-DF2, 0.49 (43%) in r²SCAN+rVV10, 0.33 (29%) in optB88-vdW and 0.29 (25%) in RPBE. In rev-vdW-DF2, all of them were too strong. RPBE's error is mostly that of NH₃ and two alkanes, which it binds too weakly or not at all. In rev-vdW-DF2, 7 differences between them of over 0.2 eV (0.61 on average) were 25% off, and 100% had the right sign. So rev-vdW-DF2 missed our pass mark (0.2 eV and 25%, with differences under 50% off and 85% right in sign). Trends between faces are barely tested. No measured case had a halogen, a precursor or a large ligand, or was on Mo or a compound.", "A random 75 early fragments were searched again, about three times as hard and from another seed. In rev-vdW-DF2 that found a state over 0.1 eV lower (3% of a mean formation energy) in 6 of them, by at most 0.8 eV. The larger ones among them had had about 50 to 65 starts on PET-MAD, where later ones have 112."], "first_starts_that_became_something_else_on_PET-MAD": {"cyclo[C(CH2CH3)CCHCHCH]* + H*": 3, "cyclo[C(CH2CH3)CHCCHCH]* + H*": 1}, "formation_energy_eV": {"reaction": "7 CH4(g) → (EtCp)* + 9.5 H2(g)", "rev-vdW-DF2": 4.53, "r²SCAN+rVV10": 5.09, "optB88-vdW": 4.66, "RPBE": 7.3, "range": "2.77 eV, 51% of their mean size (0.56 eV without RPBE)", "signs": "agree"}, "in_rev-vdW-DF2": {"bonded": "H to 1 Ru; C to 1 Ru (×4)", "bonds_to_the_slab_Å": {"H7–Ru(s)": [1.93], "C9–Ru(s)": [2.16], "C11–Ru(s)": [2.34], "C13–Ru(s)": [2.26], "C15–Ru(s)": [2.22]}, "own_bonds_Å": {"C1–C5": 1.52, "C5–H7": 1.16, "C5–C8": 1.5, "C8–C9": 1.46, "C9–C11": 1.47, "C11–C13": 1.44, "C8–C15": 1.44, "C13–C15": 1.48}, "bader_charge_e": -0.31, "bader_charges_e": {"C1": 0.03, "C5": 0.03, "C8": -0.09, "C9": -0.13, "C11": -0.13, "C13": -0.12, "C15": -0.13}, "work_function_eV": {"clean": 5.3, "with_it": 4.12}, "d_band_centre_of_the_bonded_atoms_when_clean_eV": -1.46, "largest_move_of_a_slab_atom_Å": 0.08, "wavenumbers_cm-1": "50 78 87 117 189 219 237 280 355 357 429 568 587 607 683 733 736 751 779 854 866 950 959 970 1027 1036 1039 1129 1159 1187 1262 1280 1312 1319 1355 1383 1418 1428 1478 2311 2876 2922 2973 3019 3057 3073 3087 3097", "poses_and_their_eV_above_it_on_the_structures_mesh": [["H to 1 Ru; C to 1 Ru (×4)", 0.0], ["C to 1 Ru (×5)", 0.04], ["C to 1 Ru (×5)", 0.05]], "structure_Å": "C1 0.00 0.00 3.29; H2 -0.92 0.53 3.55; H3 0.41 -0.48 4.19; H4 -0.28 -0.80 2.57; C5 1.01 0.96 2.68; H6 1.28 1.76 3.40; H7 0.44 1.61 1.92; C8 2.29 0.34 2.21; C9 3.55 1.09 2.14; H10 3.65 2.06 2.63; C11 4.64 0.10 2.16; H12 5.64 0.34 2.51; C13 4.07 -1.21 2.19; H14 4.57 -2.08 2.62; C15 2.60 -1.07 2.20; H16 1.94 -1.81 2.65; Ru(s) 0.71 1.40 0.02; Ru(s) 3.46 1.41 0.01; Ru(s) 4.81 -0.96 0.08; Ru(s) 2.10 -0.98 0.04"}, "run_times": ["a search for a fragment's poses with the learned potential PET-MAD (80 atoms): 218 s on 16 vCPUs (AMD EPYC).", "relaxations with a learned potential, and not DFT (80 atoms): 13 s on one shared H100.", "rev-vdW-DF2 relaxation of a slab, 6 runs (64 to 80 atoms): 29 to 250 s each on 16 vCPUs (AMD EPYC).", "rev-vdW-DF2 single point on a slab, with a search for lower electronic states, 4 runs (64 to 80 atoms): 18 to 319 s each on 16 vCPUs (AMD EPYC).", "r²SCAN+rVV10 single point on a slab, with a search for lower electronic states, 2 runs (64 to 80 atoms): 115 to 139 s each on 16 vCPUs (AMD EPYC).", "optB88-vdW single point on a slab, with a search for lower electronic states, 2 runs (64 to 80 atoms): 35 to 44 s each on 16 vCPUs (AMD EPYC).", "RPBE single point on a slab, with a search for lower electronic states, 2 runs (64 to 80 atoms): 31 to 36 s each on 16 vCPUs (AMD EPYC).", "rev-vdW-DF2 force constants of an adsorbate by finite differences in the DFT code, 3 runs (80 atoms): 386 to 495 s each on 16 vCPUs (AMD EPYC)."]}